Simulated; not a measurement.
{"material": "amorphous Si₆₃Al₃₇ oxide", "family": "silicate glasses and oxynitrides", "design": {"base": "Al", "second": "Si", "second_percent": 63, "third": null, "third_percent": 0, "fourth": null, "fourth_percent": 0, "nitrogen": 0}, "nominal_atomic_percent": {"Al": 13.14, "O": 64.48, "Si": 22.38}, "method": "One cell of this glass, which learned potentials quenched from the melt and DFT then relaxed. One cell's values scatter about the glass's. Springs kept the hot anions from pairing. So fast a quench leaves more disorder than a real glass has, and the composition may really crystallise or unmix. VASP then calculated the cells in r²SCAN+rVV10 at one k-point, without spin. A cell counts as relaxed if no force is over 0.15 eV/Å. A learned potential proposes how the ions follow a strain or a field, and directions in which it slides are pinned. That can leave one cell's modulus a fifth too high. The moduli are Voigt's averages, an upper bound. Neighbours are counted within 1.32 times the cation's usual distance to its three nearest anions, and their means are over the cations. The mean bond length averages each kind of bond's median. The formation energy is from the elements' crystals and molecules, whose runs had their own cutoff and k-meshes, with no correction. The electrons' responses are plain r²SCAN's. The spectrum is of independent electrons on a finer mesh, with the empty bands raised by HSE06's shift. Tauc's line is fitted where α is 30,000 to 200,000 per cm, and no gap is given where it ends well below the cells' lowest transitions. The index is at 633 nm, from ε∞ in a finite field, with that spectrum's dispersion.", "check_against_measurements": {"summary": "Against measurements on dense films and bulk glasses of oxides and oxynitrides, this method's mean error, and its root-mean-square error in a change, were: density 1% low and 5% (45 cases); Young's modulus 18% low and 21% (29 cases); index 1% high and 3% (34 cases); dielectric constant κ 3% low and 37% (76 cases); Tauc gap 13% low and 23% (31 cases, and 1 with no value). Over amorphous materials of all sorts, they were 1% high and 2% for 50 bond lengths, and 1% high and 13% for 53 coordination numbers. No formation energy or thermal conductivity was compared.", "properties": {"density": {"bar": "met", "least_change_taken_as_resolved": "12%"}, "Young's modulus": {"bar": "missed, with an error in a change of 21% (23% among films), against a bar of 11% and 64% for predicting no change", "least_change_taken_as_resolved": "26%"}, "refractive index": {"bar": "missed, with an error in a change of 4.1% among films, against a bar of 3.5% and 19% for predicting no change", "least_change_taken_as_resolved": "7%"}, "dielectric constant κ": {"bar": "missed, with an error in a change of 37% (45% among films), against a bar of 15% and 90% for predicting no change", "least_change_taken_as_resolved": "57%"}, "Tauc gap": {"bar": "missed, with an error in a change of 23%, against a bar of 9% and 39% for predicting no change", "least_change_taken_as_resolved": "26%"}, "mean bond length": {"bar": "missed, with an error in a change of 2.7% among films, against a bar of 2% and 22% for predicting no change", "least_change_taken_as_resolved": "4%"}, "mean coordination number": {"bar": "missed, with an error in a change of 13% (15% among films), against a bar of 10% and 69% for predicting no change", "least_change_taken_as_resolved": "17%"}}}, "atoms_in_the_cell": {"Al": 14, "O": 67, "Si": 23}, "density_g_per_cm3": 2.241, "youngs_modulus_gpa": 68.135, "mean_coordination": 4.027, "mean_bond_length_angstrom": 1.671, "formation_energy_ev_per_atom": -3.007, "bulk_modulus_gpa": 46.331, "shear_modulus_gpa": 27.148, "failures": [], "structure_from_the_learned_potential": {"cubic_cell_side_angstrom": 11.591, "positions_angstrom": {"Al": [[6.975, 0.335, 3.154], [4.793, 2.036, 7.924], [0.188, 11.076, 8.834], [7.331, 5.003, 7.411], [3.483, 7.203, 3.904], [3.052, 6.789, 7.144], [4.493, 11.582, 5.631], [6.918, 0.775, 5.824], [0.034, 1.484, 3.12], [1.741, 1.393, 7.985], [0.419, 11.175, 5.613], [11.562, 2.659, 5.963], [2.679, 0.995, 10.384], [4.88, 9.758, 2.498]], "O": [[6.426, 9.972, 11.401], [1.466, 10.075, 4.823], [2.687, 2.198, 0.008], [1.388, 10.04, 0.556], [8.282, 1.433, 8.792], [10.272, 2.977, 9.685], [10.227, 4.199, 0.433], [5.903, 11.515, 4.582], [2.544, 5.292, 6.44], [2.58, 6.658, 2.555], [5.721, 11.397, 1.883], [10.866, 8.446, 0.417], [4.962, 6.492, 4.31], [2.271, 6.861, 8.709], [1.537, 2.79, 6.907], [8.322, 0.17, 4.382], [6.65, 5.754, 8.751], [9.671, 1.682, 0.351], [8.382, 9.142, 4.712], [10.88, 2.966, 2.819], [10.427, 10.512, 5.668], [3.361, 0.894, 4.683], [5.932, 2.595, 9.091], [6.95, 2.473, 5.584], [8.571, 3.912, 7.813], [10.408, 10.882, 11.58], [8.803, 8.639, 2.103], [4.537, 6.607, 10.081], [3.721, 10.181, 6.213], [2.66, 3.399, 4.652], [6.422, 9.185, 2.969], [8.083, 11.211, 6.73], [3.963, 2.558, 2.462], [0.297, 9.686, 9.806], [3.433, 11.174, 10.917], [3.896, 9.373, 1.186], [10.665, 0.243, 2.402], [3.332, 1.464, 8.744], [6.369, 8.292, 9.273], [10.133, 11.24, 8.422], [1.018, 11.532, 7.259], [4.727, 7.118, 7.491], [2.379, 6.305, 11.428], [9.276, 6.467, 0.739], [7.002, 5.679, 5.922], [4.168, 3.236, 6.868], [3.752, 9.076, 3.778], [7.972, 3.212, 10.749], [10.45, 2.135, 7.194], [2.706, 7.754, 5.551], [7.498, 6.874, 3.663], [5.457, 0.721, 6.946], [1.76, 1.831, 2.63], [6.416, 4.421, 3.745], [11.209, 4.114, 5.148], [1.062, 0.885, 9.567], [2.919, 8.671, 10.452], [8.828, 3.576, 4.347], [7.728, 10.467, 9.261], [8.138, 11.462, 1.423], [10.077, 5.38, 2.953], [6.652, 0.953, 11.057], [0.252, 1.232, 4.882], [8.463, 8.514, 10.959], [7.089, 2.039, 2.956], [2.175, 4.287, 1.501], [0.303, 6.053, 1.291]], "Si": [[8.599, 11.381, 8.318], [10.268, 4.043, 3.833], [7.301, 3.123, 4.119], [8.921, 10.548, 5.264], [9.487, 2.731, 8.296], [2.975, 7.088, 10.139], [10.402, 5.506, 1.375], [6.691, 11.355, 0.56], [1.905, 5.888, 1.318], [3.051, 2.127, 3.753], [9.765, 0.265, 1.09], [7.768, 8.42, 3.352], [5.549, 6.924, 8.856], [9.32, 8.062, 0.67], [2.845, 9.361, 5.161], [2.811, 3.772, 6.235], [9.562, 3.067, 11.159], [2.933, 9.802, 11.588], [11.584, 9.74, 11.379], [7.237, 9.223, 10.205], [7.099, 2.087, 10.008], [6.435, 5.891, 4.431], [2.674, 2.792, 1.453]]}}, "structure_relaxed_by_dft": {"cubic_cell_side_angstrom": 11.58, "positions_angstrom": {"Al": [[6.965, 0.323, 3.144], [4.795, 2.035, 7.909], [0.19, 11.062, 8.826], [7.312, 4.979, 7.391], [3.485, 7.206, 3.902], [3.033, 6.789, 7.133], [4.498, 11.563, 5.635], [6.918, 0.777, 5.808], [0.04, 1.485, 3.111], [1.748, 1.384, 7.976], [0.424, 11.17, 5.601], [11.551, 2.654, 5.955], [2.689, 0.998, 10.368], [4.882, 9.768, 2.505]], "O": [[6.403, 9.958, 11.392], [1.469, 10.066, 4.811], [2.695, 2.202, 0.001], [1.391, 10.052, 0.555], [8.263, 1.43, 8.785], [10.26, 2.952, 9.676], [10.213, 4.191, 0.434], [5.893, 11.499, 4.574], [2.532, 5.283, 6.446], [2.579, 6.665, 2.556], [5.691, 11.401, 1.878], [10.872, 8.432, 0.422], [4.95, 6.474, 4.314], [2.246, 6.892, 8.694], [1.538, 2.774, 6.893], [8.306, 0.174, 4.383], [6.616, 5.719, 8.728], [9.649, 1.671, 0.351], [8.379, 9.136, 4.716], [10.902, 2.98, 2.807], [10.425, 10.51, 5.662], [3.359, 0.881, 4.681], [5.921, 2.6, 9.081], [6.926, 2.478, 5.569], [8.546, 3.891, 7.802], [10.393, 10.865, 11.578], [8.809, 8.64, 2.103], [4.504, 6.581, 10.062], [3.717, 10.168, 6.226], [2.656, 3.393, 4.639], [6.44, 9.225, 2.96], [8.085, 11.206, 6.726], [3.976, 2.545, 2.464], [0.301, 9.667, 9.794], [3.453, 11.178, 10.921], [3.889, 9.369, 1.207], [10.645, 0.247, 2.412], [3.337, 1.461, 8.73], [6.359, 8.258, 9.284], [10.122, 11.242, 8.44], [1.013, 11.519, 7.249], [4.706, 7.118, 7.484], [2.344, 6.322, 11.418], [9.264, 6.464, 0.734], [7.009, 5.671, 5.904], [4.165, 3.222, 6.843], [3.771, 9.076, 3.79], [7.961, 3.217, 10.74], [10.438, 2.122, 7.178], [2.708, 7.746, 5.543], [7.474, 6.885, 3.642], [5.466, 0.72, 6.939], [1.765, 1.828, 2.62], [6.436, 4.425, 3.712], [11.208, 4.113, 5.143], [1.071, 0.874, 9.559], [2.934, 8.678, 10.449], [8.835, 3.529, 4.343], [7.71, 10.448, 9.247], [8.116, 11.442, 1.429], [10.029, 5.373, 2.956], [6.654, 0.949, 11.043], [0.263, 1.233, 4.871], [8.463, 8.526, 10.954], [7.079, 2.027, 2.942], [2.204, 4.292, 1.503], [0.297, 6.027, 1.323]], "Si": [[8.588, 11.37, 8.32], [10.262, 4.036, 3.831], [7.297, 3.114, 4.101], [8.916, 10.545, 5.267], [9.475, 2.718, 8.284], [2.953, 7.096, 10.129], [10.377, 5.494, 1.382], [6.666, 11.343, 0.559], [1.9, 5.887, 1.323], [3.054, 2.116, 3.748], [9.742, 0.258, 1.098], [7.769, 8.428, 3.349], [5.53, 6.903, 8.847], [9.321, 8.058, 0.67], [2.848, 9.356, 5.163], [2.803, 3.762, 6.224], [9.55, 3.058, 11.149], [2.942, 9.807, 0.007], [11.577, 9.731, 11.369], [7.221, 9.21, 10.2], [7.087, 2.094, 10.0], [6.433, 5.887, 4.415], [2.691, 2.792, 1.45]]}}, "run_times": ["melt and quench on the learned potential PET-MAD-S 1.6 (with VASP's single points, to correct its pressure), 5 runs (96 to 104 atoms): 5,794 to 7,646 s each on 4 vCPUs (AMD EPYC).", "r²SCAN+rVV10 relaxation in VASP, 6 runs (96 to 104 atoms): 206 to 444 s each on 16 vCPUs (AMD EPYC, Intel Xeon).", "r²SCAN response to a field in VASP, 4 runs (96 to 104 atoms): 847 to 1,836 s each on 16 vCPUs (AMD EPYC, Intel Xeon).", "r²SCAN+rVV10 force constants in VASP, 4 runs (96 to 104 atoms): 423 to 668 s each on 16 vCPUs (AMD EPYC, Intel Xeon).", "r²SCAN+rVV10 elastic constants in VASP, 6 runs (96 to 104 atoms): 647 to 1,533 s each on 16 vCPUs (AMD EPYC, Intel Xeon).", "HSE06 levels in VASP, 4 runs (96 to 104 atoms): 106 to 157 s each on 16 vCPUs (AMD EPYC, Intel Xeon).", "r²SCAN optical spectrum in VASP, 4 runs (96 to 104 atoms): 312 to 807 s each on 16 vCPUs (AMD EPYC, Intel Xeon).", "r²SCAN response to a field in VASP (again, by damped steps, as the Born charges had missed their sum rule), 2 runs (96 to 101 atoms): 926 to 1,454 s each on 16 vCPUs (AMD EPYC, Intel Xeon).", "melt and quench on the learned potential PET-MAD-S 1.6 (101 atoms): 3,654 s on 4 vCPUs (Intel Xeon)."]}